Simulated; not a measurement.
{"formula": "ZrAu6Zn5", "space_group": "Cmmm", "property": "Mössbauer parameters", "of": {"nucleus": "197Au"}, "method": {"name": "r²SCAN", "program": "dft", "known_error": "Those of linear gold(I) were 11 to 38% too small, and those of square-planar gold(III) up to 1.9 mm/s off, most of all where the measured one is near zero."}, "notes": ["Spin–orbit coupling is left out, which can move the gradients at and beside Au. In our tests it moved some heavy elements' by next to nothing, and Bi's in Bi₂Se₃ by over half.", "The line was fitted to shifts from −1.47 to +2.45 mm/s, so one outside that range may be further off."], "caution": "Some of these results are doubtful; see the notes after them.", "structure": {"cell": {"a": 4.535, "b": 13.521, "c": 6.449}, "sites": [["Zr", "2a", 0, 0, 0], ["Au", "4l", 0, 0.5, 0.2663], ["Au", "8n", 0, 0.1738, 0.2538], ["Zn", "2d", 0, 0, 0.5], ["Zn", "4i", 0, 0.3385, 0], ["Zn", "4j", 0, 0.3365, 0.5]], "relaxed_in": "r²SCAN", "starting_structure": "a calculated one from the Alexandria database"}, "values": {"sites": {"Au1": {"isomer_shift_mm_per_s": null, "quadrupole_splitting_mm_per_s": 0.67, "Vzz_1e21_V_per_m2": 5.97, "asymmetry": 0.58, "Vzz_axis": "along b"}, "Au2": {"isomer_shift_mm_per_s": null, "quadrupole_splitting_mm_per_s": 0.27, "Vzz_1e21_V_per_m2": 2.48, "asymmetry": 0.36, "Vzz_axis": "at 66° to its shortest bond (to Zn)"}}}, "ground_state": {"method": "r²SCAN", "program": "dft", "energy_above_hull_meV_per_atom": 44, "magnetic_order": "none"}, "notes_on_the_results": {"notes": ["The parameters are for atoms at rest. Velocities are for the γ ray of 77.3 keV. The splitting has the sign of eQVzz, for the ground level's tabulated quadrupole moment Q of +547 mb (Stone, IAEA, INDC(NDS)-0833, 2021). A site's number counts its element's sites in the structure's order.", "At Au1 the isomer shift comes out as +3.90 mm/s.", "At Au1, a coarser mesh of k-points changes the quadrupole splitting by 0.06 mm/s.", "At Au2 the isomer shift comes out as +2.87 mm/s.", "At Au2, a coarser mesh of k-points changes the quadrupole splitting by 0.04 mm/s.", "By Löwdin's projections in the DFT code, Au1's d orbitals hold 9.69 electrons, and dxy + dx²−y² − (dxz + dyz)/2 − dz² is −0.04, with z along the axis of Vzz; Au2's d orbitals hold 9.75 electrons, and dxy + dx²−y² − (dxz + dyz)/2 − dz² is −0.01, with z along the axis of Vzz. These counts move charge from anions to cations, so they compare only between sites with like neighbours, and to about 0.03 electron. A positive imbalance makes Vzz more positive, but uneven p orbitals, which aren't counted, often outweigh it.", "The isomer shift is against a source in Pt, from the density at the nucleus by a straight line that is fitted to the measured shifts of 12 sites. It misses those by nearly a fifth of their range, so the shift isn't given as a value.", "The remaining notes are on the crystal's structure and ground state.", "The crystal's relaxation began in space group P2/m with 12 atoms in the primitive cell, and ended within 0.03 Å of the higher symmetry of space group Cmmm."]}, "run_times": {"this_property": ["r²SCAN single point with electric field gradients (12 atoms, 960 k-points): 84 s on 4 vCPUs (Intel Xeon).", "r²SCAN single point with electric field gradients on a coarser k-mesh as a check (12 atoms, 432 k-points): 66 s on 4 vCPUs (Intel Xeon).", "r²SCAN single point (12 atoms, 432 k-points): 65 s on 4 vCPUs (AMD EPYC).", "Together these used 14 vCPU-minutes."]}}